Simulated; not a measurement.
{"film": "amorphous In–Ga–Zn oxide (In:Ga:Zn = 1:1:4)", "defect": "one added H", "method": "Plane-wave PAW DFT in VASP 6.6.1, with the potentials In_d, Ga_d_GW, Zn, O and H, at 450 eV, in a periodic amorphous cell of about 72 metal atoms, made self-consistent at the one k-point (¼, ¼, ¼). Each run begins with a rough one in PBEsol, which in a charged cell gives a BRMIX warning, as it starts from neutral atoms. Every run is a single point at a structure that r²SCAN relaxed in our DFT code, in a cell that a learned potential had quenched. A defect's structure is a minimum from a search about one site. It needn't be the lowest there, nor its charge the stable one. The cell has one defect for about 100 O, and a uniform background cancels any charge. Its O are matched to the perfect film's by the least movement, which also names any vacant site, and a distance from the defect is from the nearest of that site and its H. r²SCAN and LAK are meta-GGAs, and HSE06 is a screened hybrid. A shift is a core electron's binding energy, as XPS sees it, less its element's mean in the perfect cell. An initial-state shift has no hole, and is that of the depth of r²SCAN's 1s level, for the metals too. A shift with the hole comes from the cost in total energy of taking an electron from one atom's O 1s, In 3d, Ga 2p or Zn 2p shell and out of the cell, while the valence electrons relax, without spin, and the atoms and the other core electrons are held. That cost less the 1s level's depth is set against its mean over eight O, or two atoms of that metal, drawn at random from the perfect cell, and the difference is added to the initial-state shift. A defect's cell is aligned with the perfect one on the levels of the half of the atoms that lie furthest from the defect. The atoms described are any hydroxyl's O, the nearest metal to any H on metal and, where electrons are trapped, the nearby metal or pair of metals whose spheres gain most s electrons in r²SCAN. Beside an H, those must also match the metals that hold the electrons in our DFT code. If that leaves no O or no metal, the most changed one is added, which is that within 4 Å whose 1s level the defect moves most, up or down. In, Ga and Zn count as bonded to O within 2.65, 2.35 and 2.5 Å, and to H within 2.45, 2.2 and 2.25, and H to O within 1.3.", "film's_making": "The film is modelled by 6 cubic, periodic and stoichiometric cells of 156 atoms, with no surface and no hydrogen of their own. A learned potential cooled each from a melt, at 10 K/ps from 1,900 to 700 K, at no pressure. 2 more of this film's cells were dropped for beginning to crystallise. r²SCAN relaxed the cells to zero pressure, though a cube keeps a shear stress of about 1 GPa, and aged them: it put a vacancy (neutral, and +2) or a proton at each O, or a hydride beside each metal atom, relaxed, undid that and relaxed again, and kept any form that was over 0.04 eV lower with no O–O or metal–metal bond. A wider search can still find lower ones. A sputtered or ALD film isn't made so, and its structure may differ.", "known_errors": "An initial-state shift can have the wrong sign beside a defect: in our first 450 or so defects, r²SCAN's hole added 0.4 to 1.0 eV at a hydroxyl, and took 0.3 to 1.0 eV from a metal with trapped electrons, 0.2 ± 0.1 from a hydride's metal and 0.1 ± 0.2 from an O beside a vacancy. Beside a charged defect that was alone, with no free carriers, the shifts would be roughly 0.2 eV higher for each positive charge and lower for each negative one, which can be 100% of them, and that isn't added. The few drawn atoms leave the zero of the shifts with a hole unsure by about 0.04 eV, or 8% of a shift of 0.5 eV. In five defects' cells, a cutoff of 600 eV or four k-points moved r²SCAN's shifts by at most 0.01 eV, or 2% of their mean size. Between gases, such shifts were within about 5% of those of PySCF with all electrons, though each metal had only two or three gases. No larger cell was tried, and no second code has repeated a film.", "lab_check": "Against hydroxyls' measured O 1s shifts in eight crystalline hydroxides and oxyhydroxides, r²SCAN's were 14% (0.16 eV) off on average, mostly too small, which passes our bar of 25%. LAK's and HSE06's were 12% off. In amorphous InGaZnO₄, ZnGa₂O₄ and ZnAl₂O₄, seven separations of O 1s from a metal's line, less the same in that metal's own oxide, were 92% (0.23 eV) off in r²SCAN, which misses that bar, though the sources themselves scatter by 0.1 to 0.3 eV. The shifts of metal–metal bonds in GaSe and InSe had the right sign and were 33% too small, but are too few for a test. No shift at a vacancy or a hydride was checked.", "series": "XPS shifts: added H atoms in amorphous In–Ga–Zn oxide (In:Ga:Zn = 1:1:4)", "cell": {"name": "cell 6, site 108", "atoms_with_no_defect": "In12 Ga12 Zn48 O84", "side_Å": 12.51, "film's_density_g/cm³": 5.7}, "charge": "+1", "hydrogen_is": "a hydroxyl", "atoms_within_4_Å_of_the_defect_or_described_below,_by_their_numbers_in_this_cell,_xyz_in_Å": "H 156: 0.00 0.00 0.00; O 152: 0.07 -0.99 -0.02; O 101: -0.49 1.77 -0.11; Zn 28: -0.66 -1.43 -1.82; Ga 16: 1.36 -1.33 1.49; Zn 45: -1.46 -1.47 1.55; O 108: -2.40 0.14 1.28; In 9: -2.45 1.12 -0.53; O 153: 2.43 0.14 1.29; O 112: 0.04 -1.08 2.74; O 85: -2.15 -0.22 -2.03; Ga 23: 0.17 2.94 -1.42; Zn 29: -0.95 2.77 1.54; Zn 64: 1.91 1.74 2.19; Zn 46: 1.69 0.54 -3.00; O 145: 0.39 -1.11 -3.40; O 76: 0.17 2.10 3.03; O 146: 1.85 -3.04 1.04; O 81: 0.50 2.10 -3.03; O 89: 3.23 0.97 -1.86; O 125: -1.70 -3.09 -1.83", "about_this_form": ["The film doesn't go back once this defect is undone, so its changes include a lasting rearrangement."], "atoms": [{"line": "O 1s of atom 152", "is": "a hydroxyl's O", "neighbours_(and_how_many_O_each_metal_has)": "Zn at 1.99 Å (4 O), Ga at 2.01 Å (4 O), Zn at 2.25 Å (4 O); H at 0.992 Å", "from_the_defect_Å": 0.99, "in_the_perfect_film": "Ga at 1.82 Å (4 O), Zn at 1.88 Å (4 O), Zn at 1.96 Å (4 O)", "moved_from_there_Å": 0.56, "initial-state_shift_in_r²SCAN_eV": 0.96, "of_which_the_change_from_the_perfect_film_eV": 1.44, "shift_with_the_hole_eV": {"r²SCAN": 1.62, "LAK": 1.73, "HSE06": 1.66}}, {"line": "Zn 2p of atom 28", "is": "the most changed metal within 4 Å", "neighbours": "O at 1.92, 1.93, 1.97 and 1.99 Å; nearest metal Ga at 3.14 Å", "from_the_defect_Å": 2.4, "in_the_perfect_film": "O at 1.88, 1.90, 1.95 and 2.00 Å; nearest metal Ga at 3.10 Å", "moved_from_there_Å": 0.05, "initial-state_shift_in_r²SCAN_eV": 0.07, "of_which_the_change_from_the_perfect_film_eV": 0.54, "shift_with_the_hole_eV": {"r²SCAN": 0.15, "LAK": 0.13, "HSE06": 0.21}}], "other_atoms_within_4_Å": {"columns": "the atom (and its neighbours), its distance from the defect in Å, its initial-state shift in r²SCAN, and the change in that from the perfect film, in eV", "rows": ["O 101 (InGaZn, was InGaZn2) 1.84 0.10 -0.37", "Ga 16 (4 O) 2.41 0.40 0.35", "Zn 45 (4 O) 2.59 0.30 0.15", "O 108 (InZn2) 2.72 -0.48 -0.43", "In 9 (4 O) 2.75 -0.26 -0.31", "O 153 (InGaZn) 2.76 0.40 0.06", "O 112 (InGaZn, was InGa2Zn) 2.95 -0.10 -0.36", "O 85 (InGaZn) 2.96 -0.04 0.17", "Ga 23 (4 O) 3.27 -0.48 -0.13", "Zn 29 (4 O) 3.31 -0.17 -0.20", "Zn 64 (4 O) 3.39 0.50 0.11", "Zn 46 (4 O) 3.48 0.10 0.14", "O 145 (GaZn3) 3.60 0.27 0.34", "O 76 (In2Zn2) 3.69 0.55 0.11", "O 146 (Ga2Zn) 3.71 0.52 0.11", "O 81 (GaZn2) 3.73 -0.17 0.06", "O 89 (In2Zn2) 3.86 0.27 0.15", "O 125 (GaZn3) 3.98 0.62 0.30"]}, "initial-state_shifts_in_r²SCAN_of_the_cell's_83_O_other_than_a_hydroxyl's": {"mean_change_from_the_perfect_film_of_the_11_within_4_Å_eV": 0.01, "greatest_eV": {"here": 0.73, "at_the_same_sites_in_the_perfect_film": 0.64}, "number_over_+0.8_eV": {"here": 0, "at_the_same_sites_in_the_perfect_film": 0}}, "rough_addition_to_the_shifts_beside_the_defect_if_it_were_alone,_with_no_background_or_free_carriers,_as_a_point_charge_in_the_film's_calculated_static_permittivity_eV": 0.22, "mean_seconds_for_one_hole_on_16_vCPUs,_with_the_last_two_starting_from_r²SCAN's_orbitals": {"the start in PBEsol": 256, "r²SCAN": 448, "LAK": 442, "HSE06": 2486}, "run_times": ["r²SCAN ground state, with core levels and field gradients, in VASP, 2 runs (156 to 157 atoms): 356 to 728 s each on 16 vCPUs (AMD EPYC, Intel Xeon).", "single points with a core hole in r²SCAN, then LAK, then HSE06, in VASP, 2 runs (157 atoms): 2,999 to 4,266 s each on 16 vCPUs (AMD EPYC, Intel Xeon).", "LAK ground state, with core levels and field gradients, in VASP (157 atoms): 897 s on 16 vCPUs (AMD EPYC).", "HSE06 ground state, with core levels and field gradients, in VASP (157 atoms): 2,410 s on 16 vCPUs (AMD EPYC)."]}